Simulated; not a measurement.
{"step": "SiH2N(C(CH3)(NCH3))(CH3)* → Me-amd* + SiH2*", "abbreviations": {"Me-amd": "N,N'-dimethylacetamidinate, C4H9N2"}, "face": "CoSi(100)", "about": "Part of a network of reactions for the thermal atomic layer deposition of CoSi on itself. The slab was cut from the crystal at rev-vdW-DF2's lattice (a = 4.419 Å), and is 7.5 Å thick, with its lowest 50% of atoms held and Co and Si outermost. In rev-vdW-DF2 it had the lowest surface energy, by only 1 to 3%, of 29 endings of 6 low-index faces that aren't polar, each in its smallest cell, at chemical potentials midway between those of the film's equilibria with its two neighbouring solids. In rev-vdW-DF2's tests of this slab with Cl, CO and an adatom, a finer k-mesh than the energies' moved an energy of adsorption by up to 0.008 eV (0.5%), a wider cell (where the site was the same) by 0.005 eV (0.3%), and more held layers by 0.01 eV (0.7%), where the percentages are of those energies' mean size. The clean slab has no moment in rev-vdW-DF2, but r²SCAN+rVV10 has a magnetic state that is 20 meV an atom lower, which isn't used.", "method": "Plane-wave PAW DFT in our DFT code. rev-vdW-DF2 made the structures and vibrations, from starts that learned potentials proposed, and r²SCAN+rVV10, optB88-vdW and RPBE are single points on those structures. optB88-vdW is close kin to rev-vdW-DF2, so their agreement shows little, and RPBE has no dispersion, so it binds large fragments too weakly. A star marks what is adsorbed. Each fragment is alone in its cell on a clean face, where a film that grows is crowded and rough. Energies are electronic, with no zero-point energy unless they say so. The slab is Co48Si48, with its lowest 48 atoms held, in a cell of 1.17 nm² by 25 Å, with a dipole correction. Its k-mesh is 2×2 shifted for structures and 3×3 for energies, which are extrapolated from a Gaussian smearing of 0.2 eV. Each energy had a search for lower electronic states. rev-vdW-DF2's also tested for a magnet, and the other methods have spin only where it found one. Wavenumbers are with the slab held still, so by the reduced mass the stretch of a bond to one of its atoms is too low, by up to about half where that atom is much the lighter. Reactants and products are each at their lowest found, and apart, from runs that aren't among those timed here. Atoms count as bonded within 1.22 times the sum of their covalent radii plus 0.1 Å, and hollows of different stacking aren't told apart.", "search": "The learned potential PET-MAD began 18 scans and 40 guesses with the bonds half made, and refined the lowest, which it also tried at 24 other places. Another learned potential climbed from 32 copies of the lowest tops. DFT tried 2 of the lowest paths, and a lower one may exist. Moves between sites and conformers are taken to be faster than the step. One calculator jumped between all these structures, which is the likely cause of any warning on its trajectory's energy.", "known_errors": ["Against 15 barriers of small molecules on Ru, Rh, Ir and NiAl, derived from measurements (three are those of functionals that match molecular beams, one of them RPBE), the mean absolute error was 0.41 eV (46% of the mean size) in rev-vdW-DF2, 0.50 (55%) in r²SCAN+rVV10, 0.35 (39%) in optB88-vdW and 0.16 (18%) in RPBE. On average rev-vdW-DF2 put the 7 from the gas 0.56 eV (77%) too low, the 5 splittings on the surface 0.29 eV (31%) too low and the 3 recombinations 0.28 eV (22%) too high. In rev-vdW-DF2, 29 differences between them of over 0.2 eV (0.87 on average) were 58% off, and 86% had the right sign. So rev-vdW-DF2 missed our pass mark (0.2 eV and 25%, with differences under 50% off and 85% right in sign). RPBE met it. Trends between faces are barely tested. No measured case had a halogen, a precursor or a large ligand, or was on Mo or a silicide.", "A random 162 steps were searched again on PET-MAD alone, about three times as hard and from another seed. In rev-vdW-DF2 its top was over 0.1 eV lower (about 14% of a typical barrier) in 24, and that much higher in 11. Only 10 of the lower ones were converged saddles that lead to the products, and those were at most 0.5 eV lower.", "As a test of the program alone, VASP made r²SCAN+rVV10 single points on the same structures for 1099 steps of smaller fragments without spin. Its barriers differed from our DFT code's by a mean 0.004 eV (0.6% of their mean size), and by at most 0.03."], "outcome": "The top is a saddle that was converged on DFT's forces, with a negative curvature along its mode. DFT relaxations from its two sides gave the structures before and after it. Those could stop at 0.05 eV/Å, so either may be a shelf and no true minimum.", "top_above_the_reactants_eV": {"rev-vdW-DF2": 0.14, "r²SCAN+rVV10": -0.02, "optB88-vdW": 0.31, "RPBE": 0.17, "range": "0.33 eV, 206% of their mean size (0.33 eV without RPBE)"}, "reaction_energy_eV": {"rev-vdW-DF2": -0.14, "r²SCAN+rVV10": -0.35, "optB88-vdW": 0.01, "RPBE": -0.29, "range": "0.36 eV, 182% of their mean size (0.36 eV without RPBE)", "signs": "too near zero to tell"}, "rates": {"about": "By transition-state theory, at kT/h over the highest in free energy of the top and the two sides, with no tunnelling, diffusion or count of equivalent paths. Where two fragments meet, a constant is per site, and is to be multiplied by both coverages. The adsorbate's atoms vibrate harmonically on a rigid slab, with imaginary modes and those under 50 cm⁻¹ raised to that, which understates the entropy of what is loosely bound.", "°C": [200, 300, 400], "forward": {"rev-vdW-DF2_zero_point_change_to_the_top_eV": -0.03, "rev-vdW-DF2_prefactor_over_the_top_at_300_°C_per_s": "3.6e+12", "log10_rate_constant_per_s": {"rev-vdW-DF2": [11.4, 11.6, 11.8], "r²SCAN+rVV10": [13.0, 13.0, 13.0], "optB88-vdW": [9.6, 10.1, 10.5], "RPBE": [11.1, 11.4, 11.6], "range": [3.4, 2.9, 2.5], "range_without_RPBE": [3.4, 2.9, 2.5]}}, "backward": {"rev-vdW-DF2_zero_point_change_to_the_top_eV": 0.01, "rev-vdW-DF2_prefactor_over_the_top_at_300_°C_per_s": "1.3e+12", "log10_rate_constant_per_s": {"rev-vdW-DF2": [9.0, 9.5, 9.9], "r²SCAN+rVV10": [8.4, 9.1, 9.5], "optB88-vdW": [8.7, 9.3, 9.7], "RPBE": [7.0, 7.9, 8.5], "range": [2.0, 1.6, 1.4], "range_without_RPBE": [0.6, 0.4, 0.4]}}}, "in_rev-vdW-DF2": {"apart": {"SiH2N(C(CH3)(NCH3))(CH3)*": "N to 1 Co; N to 1 Si; Si to 1 Co and 1 Si", "Me-amd*": "N to 1 Co; N to 1 Si", "SiH2*": "Si to 2 Co and 1 Si; H to 1 Co"}, "along_the_path": {"before": {"eV_against_the_top_on_the_structures_mesh": -0.07, "parting_N11–Si16_Å": 2.0, "bonded": "N to 1 Co; N to 1 Si; Si to 2 Co and 2 Si; H to 1 Co"}, "top": {"eV_against_the_top_on_the_structures_mesh": 0.0, "parting_N11–Si16_Å": 2.44, "bonded": "N to 1 Co; N to 1 Si; Si to 2 Co and 3 Si; H to 1 Co"}, "after": {"eV_against_the_top_on_the_structures_mesh": -0.17, "parting_N11–Si16_Å": 3.38, "bonded": "N to 1 Co; N to 1 Si; Si to 2 Co and 2 Si; H to 1 Co"}}, "at_the_top": {"bonds_to_the_slab_Å": {"N5–Co(s)": [1.94], "N11–Si(s)": [1.89], "Si16–Co(s)": [2.16, 2.23], "Si16–Si(s)": [2.58, 2.66, 2.92], "H17–Co(s)": [1.59]}, "own_bonds_Å": {"C1–N5": 1.47, "N5–C6": 1.31, "C6–C7": 1.5, "C6–N11": 1.38, "N11–C12": 1.47, "Si16–H17": 1.74, "Si16–H18": 1.5}, "bader_charge_e": -0.36, "bader_charges_e": {"C1": 0.31, "N5": -1.11, "C6": 0.98, "C7": 0.02, "N11": -1.38, "C12": 0.31, "Si16": 1.34}, "work_function_eV": {"clean": 4.79, "with_it": 3.53}, "d_band_centre_of_the_bonded_atoms_when_clean_eV": -1.15, "largest_move_of_a_slab_atom_Å": 0.2, "wavenumbers_cm-1": "103i 62 106 114 126 142 173 200 237 249 259 289 315 362 376 424 524 538 552 578 601 628 806 933 957 1004 1020 1078 1089 1107 1125 1149 1305 1357 1382 1402 1411 1421 1432 1435 1449 1463 1556 1665 2103 2911 2926 2947 2979 2992 3011 3028 3034 3079", "structure_Å": "C1 0.00 0.00 2.72; H2 0.15 0.71 3.55; H3 0.01 -1.03 3.12; H4 0.84 0.10 2.03; N5 -1.24 0.26 1.98; C6 -2.32 0.55 2.66; C7 -2.41 0.45 4.16; H8 -1.56 -0.08 4.58; H9 -2.46 1.45 4.62; H10 -3.32 -0.09 4.45; N11 -3.43 1.03 1.98; C12 -4.71 1.08 2.69; H13 -5.46 1.53 2.03; H14 -4.65 1.69 3.60; H15 -5.05 0.06 2.94; Si16 -2.69 3.24 1.24; H17 -4.36 3.60 1.57; H18 -2.15 3.51 2.61; Co(s) -1.22 0.13 0.05; Si(s) -3.41 1.04 0.08; Co(s) -1.89 2.68 -0.76; Si(s) -2.91 5.03 -0.71; Si(s) -0.27 4.33 0.02; Co(s) -4.43 3.46 -0.01"}}, "run_times": ["a search for a fragment's poses with the learned potential PET-MAD (114 atoms): 1,432 s on 16 vCPUs (Intel Xeon).", "a search for a step's saddles with the learned potential PET-MAD (114 atoms): 1,024 s on 16 vCPUs (Intel Xeon).", "rev-vdW-DF2 search for a saddle and its ends in our DFT code, with the learned potential PET-MAD choosing the steps (114 atoms): 492 s on 16 vCPUs (AMD EPYC).", "rev-vdW-DF2 relaxation of a slab in our DFT code (96 atoms): 26 s on 16 vCPUs (AMD EPYC).", "rev-vdW-DF2 single point on a slab in our DFT code, with a search for lower electronic states, 3 runs (96 to 114 atoms): 18 to 1,388 s each on 16 vCPUs (AMD EPYC, Intel Xeon).", "r²SCAN+rVV10 single point on a slab in our DFT code, with a search for lower electronic states, 2 runs (96 to 114 atoms): 172 to 173 s each on 16 vCPUs (AMD EPYC).", "optB88-vdW single point on a slab in our DFT code, with a search for lower electronic states, 2 runs (96 to 114 atoms): 42 to 89 s each on 16 vCPUs (AMD EPYC).", "RPBE single point on a slab in our DFT code, with a search for lower electronic states, 2 runs (96 to 114 atoms): 36 to 145 s each on 16 vCPUs (AMD EPYC, Intel Xeon).", "searches for saddles and their ends with a learned potential, and not DFT (114 atoms): 9 s on one shared H100.", "rev-vdW-DF2 force constants of an adsorbate by finite differences in our DFT code, 3 runs (114 atoms): 904 to 1,813 s each on 16 vCPUs (AMD EPYC, Intel Xeon)."]}